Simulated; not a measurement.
{"material": "amorphous Ge₄₀In₁₄Se₄₆", "family": "selector and phase-change alloys", "design": {"base": "Se", "second": "Ge", "second_percent": 40, "third": "In", "third_percent": 14, "fourth": null, "fourth_percent": 0}, "nominal_atomic_percent": {"Ge": 40.0, "In": 14.0, "Se": 46.0}, "method": "A learned potential (a NEP) cooled 6 melts of about 100 atoms (starting temperature 1200 K) at 0.7 K/ps, under 0.3 GPa, and another, PET-MAD, annealed them. r²SCAN+rVV10 then relaxed each glass's atoms and volume at 0 K. The melts were cooled under a load, which was chosen to bring six trial glasses near their measured densities. So fast a quench leaves more disorder than a real glass has, and the composition may really crystallise or unmix. The cells were relaxed in r²SCAN+rVV10 at one k-point, without spin, first by VASP and then more tightly by our DFT code, which moved a cell's atoms by up to 0.57 Å. The density, the neighbours, the spectrum and HSE06's levels are our DFT code's, of the cells as it left them. The moduli, the formation energy and any dielectric constant are VASP's, of the cells as VASP had left them. A cell counts as relaxed if no force is over 0.15 eV/Å. A learned potential proposes how the ions follow a strain or a field, and directions in which it slides are pinned. That can leave one cell's modulus a fifth too high. The moduli are Voigt's averages, an upper bound. Neighbours are counted within 0.4 Å of the sum of their covalent radii but not across four-membered rings, and their means are over the atoms. The mean bond length averages each kind of bond's median. The formation energy is from the elements' crystals and molecules, whose runs had their own cutoff and k-meshes, with no correction. The electrons' responses are plain r²SCAN's. The spectrum is our DFT code's, of independent electrons on a 2×2×2 mesh, with the empty bands raised by HSE06's shift. Tauc's line is fitted where α is 100,000 to 400,000 per cm. The index is at 1550 nm, from that spectrum alone. The index leaves out the defects' absorption, below the Tauc gap or under 0.25 eV in r²SCAN. A nearly gapless cell's index can be a fifth from the others'. In plain r²SCAN the mean gap of the cells is 0.51 eV at Γ, but 0.25 eV on the spectrum's mesh, so a gap at Γ can overstate a cell's band gap.", "check_against_measurements": {"summary": "Against measurements on chalcogenide films and glasses, this method's mean error, and its root-mean-square error in a change, were: density 3% low and 4% (32 cases, and 1 with no value); Young's modulus 14% low and 20% (32 cases); index 7% high and 11% (18 cases); dielectric constant κ 4% high and 24% (8 cases, and 2 with no value); Tauc gap 22% low and 29% (27 cases). Over amorphous materials of all sorts, they were 1% high and 2% for 50 bond lengths, and 1% high and 13% for 53 coordination numbers. Between like materials the Tauc gap did no better than predicting no change. There were too few cases to judge dielectric constant κ. No formation energy or thermal conductivity was compared. The check didn't have our DFT code's relaxation, spectra and levels, so the errors with those are untested.", "properties": {"density": {"bar": "met", "least_change_taken_as_resolved": "10%"}, "Young's modulus": {"bar": "missed, with an error in a change of 20%, against a bar of 13% and 44% for predicting no change", "least_change_taken_as_resolved": "22%"}, "refractive index": {"bar": "missed, with an error in a change of 11%, against a bar of 3.5% and 22% for predicting no change", "least_change_taken_as_resolved": "13%"}, "mean bond length": {"bar": "missed, with an error in a change of 2.7% among films, against a bar of 2% and 22% for predicting no change", "least_change_taken_as_resolved": "4%"}, "mean coordination number": {"bar": "missed, with an error in a change of 13% (15% among films), against a bar of 10% and 69% for predicting no change", "least_change_taken_as_resolved": "17%"}}, "failed": {"Tauc gap, between like materials": "an error in a change of 29%, against a bar of 9% and 24% for predicting no change"}}, "density_g_per_cm3": {"mean": 5.205, "standard_error": 0.019, "cells": 6}, "youngs_modulus_gpa": null, "refractive_index": {"mean": 3.88, "standard_error": 0.088, "cells": 6}, "tauc_gap_ev": {"mean": 0.541, "standard_error": 0.085, "cells": 6}, "mean_coordination": {"mean": 3.257, "standard_error": 0.037, "cells": 6}, "mean_bond_length_angstrom": {"mean": 2.564, "standard_error": 0.006, "cells": 6}, "formation_energy_ev_per_atom": {"mean": -0.214, "standard_error": 0.003, "cells": 6}, "reuss_lower_bound_on_youngs_modulus_gpa": null, "neighbours": {"Ge": {"Ge": {"number": 1.6, "median_distance_angstrom": 2.513}, "In": {"number": 0.158, "median_distance_angstrom": 2.705}, "Se": {"number": 1.904, "median_distance_angstrom": 2.472}}, "In": {"Ge": {"number": 0.452, "median_distance_angstrom": 2.705}, "Se": {"number": 3.452, "median_distance_angstrom": 2.726}}, "Se": {"Ge": {"number": 1.656, "median_distance_angstrom": 2.472}, "In": {"number": 1.051, "median_distance_angstrom": 2.726}}}, "spectrum": {"note": "Near and below the gap it includes the defect states that so fast a quench leaves. There one cell's transition can dominate, and so coarse a mesh can exaggerate it. Points that those lowest transitions dominate are left out.", "photon_energy_ev": [1.0, 1.5, 2.0, 2.5, 3.0, 3.5], "epsilon_2": [4.913, 6.721, 7.989, 9.499, 10.895, 11.833]}, "each_cells_hse06_gap_between_levels_at_gamma_ev": [0.674, 0.541, 0.803, 0.714, 0.956, 0.79], "hse06_shift_of_the_spectrum_ev": 0.289, "each_cells_refractive_index": [3.868, 3.834, 3.75, 3.942, 3.658, 4.25], "static_dielectric_constant": null, "notes_on_the_results": {"why_null": "Values of youngs_modulus_gpa and reuss_lower_bound_on_youngs_modulus_gpa that aren't known to be sound are left out.", "remarks": ["Cell 1 gave no response to a field. As VASP had left it, its gap in r²SCAN is under 0.25 eV on the spectrum's finer mesh, which is too narrow for a finite field, and its response is left out.", "Cell 2 gave no response to a field. As VASP had left it, its gap in r²SCAN is under 0.25 eV, which is too narrow for a finite field.", "Cell 4 gave no response to a field. As VASP had left it, its gap in r²SCAN is under 0.25 eV on the spectrum's finer mesh, which is too narrow for a finite field, and its response is left out.", "HSE06's highest filled and lowest empty levels at Γ may be a defect's.", "HSE06's shift is how much further apart it puts the six levels on each side of the gap, on average, than r²SCAN does.", "Tauc's line is fitted to the cells' mean r²SCAN spectrum of independent electrons, raised by HSE06's shift, where α is 100,000 to 400,000 cm⁻¹.", "The cells that have a spectrum have a mean density of 5.205 g/cm³.", "These cells' mean spectrum absorbs at the index's wavelength (α is about 40,000 cm⁻¹), so that figure is the real part."]}, "run_times": ["melt and quench on a learned NEP in LAMMPS, and an anneal on PET-MAD-S 1.6, 6 runs (100 atoms): 1,072 to 1,715 s each on 4 vCPUs (AMD EPYC).", "r²SCAN+rVV10 relaxation in our DFT code, 6 runs (100 atoms): 77 to 142 s each on 8 vCPUs (AMD EPYC, Intel Xeon).", "r²SCAN optical spectrum and HSE06 levels in our DFT code, 6 runs (100 atoms): 107 to 356 s each on 16 vCPUs (AMD EPYC, Intel Xeon)."]}